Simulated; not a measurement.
{"formula": "LiYF4", "space_group": "I4_1/a", "property": "the optical frequencies, with the atoms that move in each", "method": {"name": "lattice dynamics at Γ, starting from the crystal as relaxed in PBE0", "program": "our DFT code", "run_in": "PBE0", "as_run": ["Our DFT code calculated the vibrations at Γ by perturbation theory in PBE0, for the relaxed crystal. The force constants come from a coarser k-mesh than usual, and are corrected by the change that r²SCAN shows between the two."], "in_general": "The harmonic frequencies at the zone centre of the primitive cell are calculated in the ground state's own method and magnetic order, for a metal or an insulator. They leave out the longitudinal shift, anharmonicity and the rest of the zone, so they can't show that a crystal is stable. Against 15 or more crystals' measurements, r²SCAN's and HSE06's highest frequency was typically 2 or 3% off, more if soft. Our DFT code gives the force constants, or VASP the forces on displaced atoms, from which our own scripts take them. The scripts impose the crystal's symmetry and the acoustic sum rule, and find the modes."}, "notes": ["Our DFT code calculated the vibrations at Γ by perturbation theory in PBE0, for the relaxed crystal. The force constants come from a coarser k-mesh than usual, and are corrected by the change that r²SCAN shows between the two."], "structure": {"origin_choice": 2, "cell": {"a": 5.173, "c": 10.744}, "sites": [["Li", "4a", 0, 0.25, 0.125], ["Y", "4b", 0, 0.25, 0.625], ["F", "16f", 0.164, 0.0323, 0.7944]], "relaxed_in": "PBE0", "starting_structure": "a measured one from the Crystallography Open Database"}, "values": {"lowest_optical_vibration_at_Γ_in_cm⁻¹": 147, "highest_vibration_at_Γ_without_the_longitudinal_shift_in_cm⁻¹": 450}, "notes_on_the_results": {"notes": ["Optical vibrations at Γ in cm⁻¹, each with the element that has the largest share of its kinetic energy: 147 (×2, 88% F), 154 (100% F), 154 (×2, 66% F), 178 (56% F), 196 (×2, 58% Y), 207 (83% F), 238 (100% F), 245 (51% Y), 247 (43% F), 253 (100% F), 286 (×2, 81% F), 315 (×2, 97% F), 319 (73% F), 321 (×2, 78% F), 344 (65% Li), 354 (100% F), 363 (94% F), 369 (×2, 66% F), 372 (91% F), 426 (60% Li), 426 (×2, 90% Li), 427 (100% F), 446 (100% F), 450 (×2, 65% Li). In a polar crystal these are the transverse frequencies.", "Each element's frequency in cm⁻¹, if one of its atoms moved in every primitive cell, all in step, with the other atoms held, as a root mean square over sites and directions: Li 389, Y 211 and F 297. The root mean square of all the frequencies at Γ, with the three acoustic ones as zero, is 302 cm⁻¹."]}, "run_times": {"this_calculation": ["Our DFT code, PBE0 DFPT Γ-point phonons with their ground state (12 atoms, 32 k-points): 3.2 min on 16 vCPUs (AMD EPYC).", "Our DFT code, r²SCAN DFPT Γ-point phonons with their ground state, 2 runs (12 atoms): 27 s (32 k-points) and 71 s (75 k-points) on 16 vCPUs.", "Together these used 77 vCPU-minutes."]}}